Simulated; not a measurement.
{"formula": "Ti3Zn3N", "space_group": "Fd-3m", "property": "a calculation that gave no result", "of": {"calculation": "a slab", "settings": {"faces": 3, "most_electrons": 2100, "hybrid_electrons": 1200, "states": true, "thickness": 12, "hybrid": false}, "face": "(1 1 0)", "cut": "2 of 3"}, "method": {"name": "a slab, for the crystal as relaxed in r²SCAN", "program": "dft"}, "notes": ["Those differ slightly, which adds to the error of any difference between the runs, and can by itself fail a check."], "caution": "The crystal's structure or ground state is in some doubt; see the notes after the results.", "structure": {"origin_choice": 2, "cell": {"a": 11.4}, "sites": [["Ti", "48f", 0.4445, 0.125, 0.125], ["Zn", "16c", 0, 0, 0], ["Zn", "32e", 0.2089, 0.2089, 0.2089], ["N", "16d", 0.5, 0.5, 0.5]], "relaxed_in": "r²SCAN", "starting_structure": "a calculated one from the Materials Project"}, "ground_state": {"method": "r²SCAN", "program": "dft", "energy_above_hull_meV_per_atom": 0, "magnetic_order": "antiferromagnetic", "kind_of_order_is_decided_in_this_method": false}, "notes_on_the_results": {"notes": ["The slab of (1 1 0) gave no values. A run needed more time or memory than it was given.", "The remaining notes are on the crystal's structure and ground state.", "The magnetic order is undecided, since the lowest states are too close to rank with confidence. DFT often gives a metal weak moments that the real one lacks, so this one's may not be real."]}, "run_times": {"this_calculation": ["The learned potential PET-OMat, first guess at the structure, which DFT may not use (28 atoms): 9 s on 4 vCPUs (Intel Xeon).", "The learned potential PET-OMat, screening and relaxations of candidate slabs, 4 runs: from 48 s (at most 96 atoms, 1 face) to 2.0 min (at most 127 atoms, 1 face) on 16 vCPUs, summing to 6.0 min.", "r²SCAN relaxation in a fixed cell, 4 runs (spin-polarised, cell with vacuum): from 2.6 min (56 atoms, 25 k-points, 5 steps) to 12 min (84 atoms, 20 k-points, 6 steps) on 16 vCPUs (AMD EPYC), summing to 28 min.", "r²SCAN single point, 7 runs (spin-polarised): from 2.3 min (56 atoms, 49 k-points, cell with vacuum) to 10 min (28 atoms, 588 k-points) on 16 vCPUs (AMD EPYC), summing to 45 min.", "r²SCAN relaxation in a fixed cell, with its SCF unconverged, 5 runs (spin-polarised, cell with vacuum): from 31 min (56 atoms, 25 k-points) to 6.9 h (84 atoms, 20 k-points, 3 steps) on 16 vCPUs (AMD EPYC), summing to 16 h.", "r²SCAN relaxation in a fixed cell (56 atoms, 25 k-points, spin-polarised, cell with vacuum, 7 steps): 97 min on 32 vCPUs (AMD EPYC).", "r²SCAN single point (28 atoms, 595 k-points, spin-polarised): 98 min on 16 vCPUs (AMD EPYC).", "r²SCAN relaxation in a fixed cell, out of memory, 2 runs (84 atoms, 20 k-points, spin-polarised, cell with vacuum): 3 to 5 s each on 32 vCPUs (AMD EPYC).", "Together these used 359 vCPU-hours."]}}